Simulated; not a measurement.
{"formula": "SrScS2F", "space_group": "P4/mmm", "property": "band gap under pressure", "method": {"name": "r²SCAN, from cells of slightly less and more volume with the shape and atoms relaxed, at 0 K", "program": "dft", "known_error": "In our tests of r²SCAN on nine mostly stiff crystals without moments, the gap's dE/d ln V was on average 1.0 eV from the measured one and its dE/dP 7 meV per GPa, though a soft crystal's error per GPa can be many times that."}, "notes": ["The remaining notes are on the crystal's structure and ground state.", "The gap in r²SCAN is typically 20 to 30% too narrow, by our tests."], "caution": "Some of these results are doubtful; see the notes after them.", "structure": {"cell": {"a": 5.049, "c": 4.056}, "sites": [["Sr", "1a", 0, 0, 0], ["Sc", "1d", 0.5, 0.5, 0.5], ["S", "2e", 0, 0.5, 0.5], ["F", "1c", 0.5, 0.5, 0]], "relaxed_in": "r²SCAN", "starting_structure": "a calculated one from the Alexandria database"}, "values": {"gap_slope_with_pressure_meV_per_GPa": -13.7, "gap_slope_with_log_volume_eV": 1.07, "least_direct_gap_slope_with_log_volume_eV": 0.04, "hydrostatic_bulk_modulus_GPa": 78.3}, "ground_state": {"method": "r²SCAN", "program": "dft", "energy_above_hull_meV_per_atom": 60, "band_gap_eV": 1.58, "magnetic_order": "none"}, "notes_on_the_results": {"notes": ["With 2% less and more volume (steps of 0.02 in ln V), and the shape and atoms relaxed, the pressure changes by +1.63 and −1.50 GPa, which is a bulk modulus of 78.3 GPa. Each 1% of volume changes a by 0.34% and c by 0.31%.", "The r²SCAN gap changes by −23 meV when squeezed and by +20 meV when stretched, so dE/d ln V is 1.07 eV and dE/dP is −13.7 meV per GPa.", "The least direct gap changes by −2 meV when squeezed and by −1 meV when stretched, so its dE/d ln V is 0.04 eV and its dE/dP is −0.5 meV per GPa. The two sides differ, so that slope is rough.", "A slope of under 1 eV in the volume is within the method's error, so even its sign is unsure."]}, "run_times": {"this_property": ["r²SCAN relaxation in a fixed cell, 5 runs (5 atoms, 360 k-points, 1 step): 8 to 9 s each on 4 vCPUs (AMD EPYC), summing to 41 s.", "r²SCAN single point with band energies, 3 runs (5 atoms, 96 k-points, bands at 38 k-points): 6 s each on 4 vCPUs (AMD EPYC), summing to 18 s.", "Together these used 3.9 vCPU-minutes."]}}